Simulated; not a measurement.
{"formula": "As4Se2S3", "space_group": "C2/c", "property": "relaxed structure and formation energy", "method": {"name": "r²SCAN+rVV10", "program": "dft", "known_error": "On layered crystals in our tests, it missed measured formation enthalpies by 0.08 eV per atom and volumes by 1.9% on average. Its competing phases and elements may have used any of our builds. Put on one zero, their energies agreed within 0.13 meV per atom in nine of ten, but about one magnetic run in fifty ended in another state."}, "notes": ["The hull is built from a list of measured and predicted phases of these elements, in the same method. Most of those were relaxed by a learned potential and then loosely by DFT, which in a few left the potential's cell as it was.", "A label such as As1 counts that element's sites, in the structure's order.", "The formation energy is relative to grey As, trigonal Se and orthorhombic S₈.", "Our list of phases has no other structure of this formula, so none was compared."], "caution": "Some of these results are doubtful; see the notes after them.", "structure": {"cell": {"a": 9.996, "b": 11.161, "c": 8.758, "beta": 109.2}, "sites": [["As", "8f", 0.1029, 0.0693, 0.1504], ["As", "8f", 0.1064, 0.4435, 0.4834], ["Se", "8f", 0.1782, 0.3725, 0.9019], ["S", "4e", 0, 0.3389, 0.25], ["S", "8f", 0.0788, 0.1266, 0.5742]], "relaxed_in": "r²SCAN+rVV10", "before_relaxation": {"source": "a calculated one from the Alexandria database", "space_group": "C2/c", "cell": {"a": 10.187, "b": 11.714, "c": 9.049, "beta": 107.93}, "sites": [["As", "8f", 0.0994, 0.068, 0.1448], ["As", "8f", 0.1046, 0.4468, 0.4773], ["Se", "8f", 0.1778, 0.3758, 0.8965], ["S", "4e", 0, 0.3483, 0.25], ["S", "8f", 0.0788, 0.12, 0.5731]]}}, "values": {"formation_energy_eV_per_atom": -0.064, "energy_above_hull_meV_per_atom": 93, "cohesive_energy_eV_per_atom": 3.05, "band_gap_eV": 0.88, "gap_is_direct": false, "least_direct_gap_eV": 1.03, "density_g_per_cm3": 3.99, "volume_Å3_per_atom": 25.63, "magnetic_order": "none", "dimensions_of_bonding": 2, "is_polar": false, "nearest_neighbours_Å": {"As–S": 2.28, "As–Se": 2.36}, "neighbours": {"As1": "2 S at 2.28 and 2.29 Å and 1 Se at 2.47 Å [AsS₂Se trigonal pyramid]", "As2": "1 S at 2.29 Å, 1 Se at 2.36 Å and 1 As at 2.57 Å", "Se": "2 As at 2.36 and 2.47 Å (102° apart)", "S1": "2 As at 2.29 Å (119° apart)", "S2": "2 As at 2.28 and 2.29 Å (88° apart)"}, "lowest_mixture_of_other_formulas": [{"formula": "As4S4", "space_group": "P2_1/c", "share_of_atoms": 0.444, "formation_energy_eV_per_atom": -0.163, "structure_is_from": "the Materials Project"}, {"formula": "As2Se3", "space_group": "P2_1/c", "share_of_atoms": 0.278, "formation_energy_eV_per_atom": -0.137, "structure_is_from": "the Materials Project"}, {"formula": "As2SeS2", "space_group": "P2_1/c", "share_of_atoms": 0.278, "formation_energy_eV_per_atom": -0.17, "structure_is_from": "our own calculations"}], "energy_above_that_mixture_meV_per_atom": 93}, "notes_on_the_results": {"notes": ["DFT reaches this structure both by itself and after a learned potential has taken the relaxation's first steps. No distortion of lower symmetry was looked for, except any that an order of spins or orbitals brings, so the crystal may be unstable against one.", "In a separate calculation of its elastic constants at 0 K, a strain lowered the structure's energy, so it came out mechanically unstable. These values are for it undistorted.", "Through its 1 Se and 2 S, As1 shares an edge with 1 As, and a corner with 1 As (As–Se–As 102°). Through its 1 Se and 1 S, As2 shares corners with 2 As (As–Se/S–As 102 to 119°).", "The strongest bonds, judged by their lengths, form layers, and the shortest contact between those is Se–Se at 3.30 Å.", "No moments survive from a start with parallel spins.", "The band gap is indirect, from Γ to a point near k = (0.13, 0.53, −0.33). The least direct gap lies at the zone-boundary point k = (0, 1, 0). Here k is in the reciprocal axes of the conventional cell.", "At its size, the gap in r²SCAN+rVV10 is typically 20 to 40% too narrow, by our tests, and can be under half the real one."]}, "run_times": {"relaxation_and_ground_state": ["The learned potential PET-MAD, first guess at the structure, which DFT may not use (18 atoms): 16 s on 4 vCPUs (Intel Xeon).", "r²SCAN+rVV10 single point, 2 runs (18 atoms, spin-polarised): 44 s (3×3×3 k-mesh) and 67 s (18 k-points) on 4 vCPUs.", "r²SCAN+rVV10 relaxation, 3 runs (18 atoms): from 24 s (100 k-points, 2 steps) to 1.9 min (45 k-points, 12 steps) on 4 vCPUs, summing to 2.8 min.", "r²SCAN+rVV10 relaxation (18 atoms, 3×3×3 k-mesh, 5 steps): 4 s on one H100 GPU.", "r²SCAN+rVV10 single point with band energies, 2 runs (18 atoms, 45 k-points): 26 s (bands at 30 k-points) and 59 s (bands at 107 k-points) on 4 vCPUs (Intel Xeon 6975P-C).", "r²SCAN+rVV10 single point with band energies (18 atoms, 45 k-points, bands at 59 k-points): 3 s on one H100 GPU.", "Together these used 25 vCPU-minutes and 7 s of an H100."]}}